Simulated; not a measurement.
{"fragment": "BF2", "formula": "BF2", "face": "Ir(111)", "about": "Part of a network of reactions for the thermal atomic layer deposition of Ir on itself. The slab was cut from the crystal at rev-vdW-DF2's lattice (a = 3.859 Å), and is 11.1 Å thick, with its lowest 67% of atoms held. In rev-vdW-DF2's tests of this slab with Cl, CO and an adatom, a finer k-mesh than the energies' moved an energy of adsorption by up to 0.02 eV (1.0%), a wider cell (where the site was the same) by 0.05 eV (2.3%), and more held layers by 0.06 eV (2.9%), where the percentages are of those energies' mean size.", "method": "Plane-wave PAW DFT. rev-vdW-DF2 made the structures and vibrations, from starts that learned potentials proposed, and r²SCAN+rVV10, optB88-vdW and RPBE are single points on those structures. optB88-vdW is close kin to rev-vdW-DF2, so their agreement shows little, and RPBE has no dispersion, so it binds large fragments too weakly. A star marks what is adsorbed. Each fragment is alone in its cell on a clean face, where a film that grows is crowded and rough. Energies are electronic, with no zero-point energy unless they say so. The slab is Ir96, with its lowest 64 atoms held, in a cell of 1.03 nm² by 27.5 Å, with a dipole correction. Its k-mesh is 2×2 shifted for structures and 3×3 shifted for energies, which are extrapolated from a Gaussian smearing of 0.2 eV. Each energy had a search for lower electronic states. rev-vdW-DF2's also tested for a magnet, and the other methods have spin only where it found one. Free molecules and solids were relaxed in rev-vdW-DF2 too, in cells and meshes of their own, and each method has one cutoff for them and the slab. Atoms count as bonded within 1.22 times the sum of their covalent radii plus 0.1 Å, and hollows of different stacking aren't told apart. Wavenumbers are with the slab held still, so by the reduced mass the stretch of a bond to one of its atoms is too low, by up to about half where that atom is much the lighter.", "search": "The learned potential PET-MAD relaxed 112 starts, which were made by docking it at random sites. It then tried 64 changes to the lowest. Another learned potential relaxed 144 more starts. DFT relaxed 3 of the proposed structures.", "known_errors": ["Against 9 binding energies of H, O and small molecules on Ru, Rh and Ir, derived from measurements, the mean absolute error was 0.33 eV (29% of the mean size) in rev-vdW-DF2, 0.49 (43%) in r²SCAN+rVV10, 0.33 (29%) in optB88-vdW and 0.29 (25%) in RPBE. In rev-vdW-DF2, all of them were too strong. RPBE's error is mostly that of NH₃ and two alkanes, which it binds too weakly or not at all. In rev-vdW-DF2, 7 differences between them of over 0.2 eV (0.61 on average) were 25% off, and 100% had the right sign. So rev-vdW-DF2 missed our pass mark (0.2 eV and 25%, with differences under 50% off and 85% right in sign). Trends between faces are barely tested. No measured case had a halogen, a precursor or a large ligand, or was on Mo or a compound.", "A random 75 early fragments were searched again, about three times as hard and from another seed. In rev-vdW-DF2 that found a state over 0.1 eV lower (3% of a mean formation energy) in 6 of them, by at most 0.8 eV. The larger ones among them had had about 50 to 65 starts on PET-MAD, where later ones have 112."], "formation_energy_eV": {"reaction": "2 HF(g) + BH3(g) → BF2* + 2.5 H2(g)", "rev-vdW-DF2": -3.79, "r²SCAN+rVV10": -4.04, "optB88-vdW": -3.85, "RPBE": -3.14, "range": "0.90 eV, 24% of their mean size (0.25 eV without RPBE)", "signs": "agree"}, "in_rev-vdW-DF2": {"bonded": "B to 1 Ir", "bonds_to_the_slab_Å": {"B2–Ir(s)": [2.07]}, "own_bonds_Å": {"F1–B2": 1.34, "B2–F3": 1.34}, "bader_charge_e": 0.08, "bader_charges_e": {"F1": -0.84, "B2": 1.75, "F3": -0.84}, "work_function_eV": {"clean": 5.75, "with_it": 6.06}, "d_band_centre_of_the_bonded_atoms_when_clean_eV": -2.13, "largest_move_of_a_slab_atom_Å": 0.13, "wavenumbers_cm-1": "26 40 45 230 254 491 568 1099 1248", "poses_and_their_eV_above_it_on_the_structures_mesh": [["B to 1 Ir", 0.0], ["B to 2 Ir", 0.2]], "structure_Å": "F1 0.00 0.00 2.92; B2 -0.51 1.01 2.20; F3 -1.02 2.02 2.92; Ir(s) -0.50 1.02 0.13"}, "run_times": ["a search for a fragment's poses with the learned potential PET-MAD (99 atoms): 451 s on 16 vCPUs (Intel Xeon).", "relaxations with a learned potential, and not DFT (99 atoms): 17 s on one shared H100.", "rev-vdW-DF2 relaxation of a slab, 4 runs (96 to 99 atoms): 58 to 140 s each on 16 vCPUs (AMD EPYC, Intel Xeon).", "rev-vdW-DF2 single point on a slab, with a search for lower electronic states, 3 runs (96 to 99 atoms): 30 to 915 s each on 16 vCPUs (AMD EPYC, Intel Xeon).", "r²SCAN+rVV10 single point on a slab, with a search for lower electronic states, 2 runs (96 to 99 atoms): 206 to 713 s each on 16 vCPUs (AMD EPYC, Intel Xeon).", "optB88-vdW single point on a slab, with a search for lower electronic states, 2 runs (96 to 99 atoms): 52 to 131 s each on 16 vCPUs (AMD EPYC, Intel Xeon).", "RPBE single point on a slab, with a search for lower electronic states, 2 runs (96 to 99 atoms): 39 to 86 s each on 16 vCPUs (AMD EPYC, Intel Xeon).", "rev-vdW-DF2 force constants of an adsorbate by finite differences in the DFT code (99 atoms): 725 s on 16 vCPUs (Intel Xeon)."]}